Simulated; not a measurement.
{"formula": "Cs2NpCl4F2", "space_group": "I4/mmm", "property": "relaxed structure and formation energy", "method": {"name": "r²SCAN+U (U = 1 eV on Np)", "program": "dft", "known_error": "On 18 oxides and halides of Np and Pu in our tests, each left out of the fit of its elements' energies, it missed measured formation enthalpies by 0.04 eV per atom on average, but, partly against estimated enthalpies, it put some halides 0.05 to 0.27 too low."}, "notes": ["A learned potential took the relaxation's first steps, and DFT finished it. No distortion of lower symmetry was looked for, except any that an order of spins or orbitals brings, so the crystal may be unstable against one.", "The values with spin–orbit coupling rest on a further run, with no atom moved and the spins started along c. All the others leave it out.", "The hull is built from a list of measured and predicted phases of these elements, in the same method. Most of those were relaxed by a learned potential and then loosely by DFT, which in a few left the potential's cell as it was.", "The energies of the metals with a U, and of O₂, F₂ and Cl₂, each have a shift that is fitted to measured formation enthalpies.", "In our tests on halides, partly against estimated enthalpies, the method favoured trivalent Np too much, by up to 0.25 eV per atom, which bears on the energy above the hull.", "The formation energy is relative to bcc Cs, Np's fitted energy, Cl₂'s fitted energy and F₂'s fitted energy.", "Our list of phases has no other structure of this formula, so none was compared.", "The moments on neptunium are the spins alone, without the orbital moment, which opposes the spin and is usually as large or larger. The real moments on neptunium, and their order, may be quite different, or they may vanish.", "Neptunium has no stable isotope, so this crystal is radioactive.", "The formation energy isn't corrected for spin–orbit coupling.", "In our tests on NpO₂ and PuO₂, the gap in r²SCAN+U was 0.9 to 1.4 eV too narrow (against the measured gaps in McCleskey et al., J. Appl. Phys. 113, 013515, 2013).", "With spin–orbit coupling a gap in r²SCAN+U is usually too narrow, so it needn't be nearer the real one than the gap without.", "r²SCAN+U can choose the wrong magnetic order, or give one to a crystal that really has none."], "caution": "Some of these results are doubtful; see the notes after them.", "structure": {"cell": {"a": 7.624, "c": 9.949}, "sites": [["Cs", "4d", 0, 0.5, 0.25], ["Np", "2a", 0, 0, 0], ["Cl", "8h", 0.2463, 0.2463, 0], ["F", "4e", 0, 0, 0.2096]], "relaxed_in": "r²SCAN+U (U = 1 eV on Np)", "before_relaxation": {"source": "a calculated one, made by putting other elements into a structure from the Materials Project or the Crystallography Open Database and relaxing it with the learned potential PET-OMat", "space_group": "I4/mmm", "cell": {"a": 7.843, "c": 10.033}, "sites": [["Cs", "4d", 0, 0.5, 0.25], ["Np", "2a", 0, 0, 0], ["Cl", "8h", 0.2399, 0.2399, 0], ["F", "4e", 0, 0, 0.2079]]}}, "values": {"formation_energy_eV_per_atom": -2.71, "energy_above_hull_meV_per_atom": 38, "band_gap_eV": 2.63, "gap_is_direct": true, "least_direct_gap_eV": 2.63, "density_g_per_cm3": 3.92, "volume_Å3_per_atom": 32.13, "magnetic_order": "ferromagnetic", "kind_of_order_is_decided_in_this_method": false, "net_moment_μB_per_formula_unit": 3.0, "band_gap_with_spin_orbit_eV": 2.39, "dimensions_of_bonding": 3, "is_polar": false, "nearest_neighbours_Å": {"Np–F": 2.09, "Np–Cl": 2.66, "Cs–Cl": 3.67}, "neighbours": {"Cs": "8 Cl at 3.67 Å and 4 F at 3.83 Å [CsCl₈F₄ cuboctahedron]", "Np": "2 F at 2.09 Å (180° apart) and 4 Cl at 2.66 Å [NpF₂Cl₄ octahedron]", "Cl": "1 Np at 2.66 Å and 4 Cs at 3.67 Å", "F": "1 Np at 2.09 Å and 4 Cs at 3.83 Å"}, "lowest_mixture_of_other_formulas": [{"formula": "Cs2NpCl6", "space_group": "P-3m1", "share_of_atoms": 0.538, "formation_energy_eV_per_atom": -2.292, "structure_is_by_analogy": true}, {"formula": "CsNp3F13", "space_group": "Pmc2_1", "share_of_atoms": 0.291, "formation_energy_eV_per_atom": -3.895, "structure_is_by_analogy": true}, {"formula": "CsCl", "space_group": "Pm-3m", "share_of_atoms": 0.171, "formation_energy_eV_per_atom": -2.236, "structure_is_from": "the Materials Project"}], "energy_above_that_mixture_meV_per_atom": 38}, "notes_on_the_results": {"notes": ["The magnetic order is undecided, since the lowest states are too close to rank with confidence. The spins lie 7.3 Å or more apart and hardly couple, so they would be paramagnetic at all but the lowest temperatures.", "Occupations of the f shells' natural orbitals, out of 1 for each spin, with U = 1 eV on Np: Np, majority 1.00 × 3, 0.17, 0.12 × 2, 0.00 and minority 0.13, 0.09 × 2, 0.03 × 2, 0.02, 0.00. These 5f orbitals are found without spin–orbit coupling, which would mix them, so the real states are combinations of them.", "The electrons with a U may settle in several states, and this is the lowest that a search found in this cell.", "The band gap is direct, at the zone-boundary point k = (0.5, 0, 0.5). Both edges of the gap belong to the majority spin. Here k is in the reciprocal axes of the conventional cell."]}, "run_times": {"relaxation_and_ground_state": ["r²SCAN+U single point, 12 runs: from 12 s (9 atoms, 3×3×3 k-mesh, light settings) to 73 s (18 atoms, 32 k-points, spin-polarised, light settings) on 4 vCPUs (Intel Xeon), summing to 6.0 min.", "r²SCAN+U single point (18 atoms, 64 k-points, spin-polarised): 60 s on 16 vCPUs (Intel Xeon).", "r²SCAN+U search for the lowest filling of the orbitals, 2 runs (9 atoms, 2×2×2 k-mesh, spin-polarised, light settings): 14 s to 3.3 min each on 4 vCPUs (Intel Xeon).", "r²SCAN+U relaxation (9 atoms, 3×3×3 k-mesh, spin-polarised, 8 steps): 1.8 min on 4 vCPUs (Intel Xeon).", "r²SCAN+U single point with band energies (9 atoms, 128 k-points, bands at 37 k-points, spin-polarised): 19 s on 16 vCPUs (Intel Xeon).", "r²SCAN+U single point with band energies, 2 runs (9 atoms, spin-polarised): 33 s (3×3×3 k-mesh, bands at 11 k-points) and 65 s (128 k-points, bands at 17 k-points) on 4 vCPUs (Intel Xeon).", "r²SCAN+U+SOC single point with band energies, 2 runs (9 atoms, 3×3×3 k-mesh): 63 s (bands at 11 k-points) and 87 s (with a search for the band edges over many further k-points) on 16 vCPUs (Intel Xeon).", "Together these used 1.9 vCPU-hours."]}}